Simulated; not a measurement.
{"formula": "Rb2OsF8", "space_group": "Imm2", "property": "relaxed structure and formation energy", "method": {"name": "r²SCAN", "program": "dft", "known_error": "On oxides and halides in our tests, it missed measured formation enthalpies by 0.07 eV per atom and volumes by 1% on average. Its competing phases and elements may have used any of our builds. Put on one zero, their energies agreed within 0.13 meV per atom in nine of ten, but about one magnetic run in fifty ended in another state."}, "notes": ["A learned potential took the relaxation's first steps, and DFT finished it. No distortion of lower symmetry was looked for, except any that an order of spins or orbitals brings, so the crystal may be unstable against one.", "The values with spin–orbit coupling rest on a further run, with no atom moved. All the others leave it out.", "The hull is built from a list of measured and predicted phases of these elements, in the same method. Most of those were relaxed by a learned potential and then loosely by DFT, which in a few left the potential's cell as it was.", "In our tests the cohesive energies of 22 transition metals missed by 0.4 eV per atom on average, and a compound carries its elements' errors in proportion.", "A label such as F1 counts that element's sites, in the structure's order.", "The formation energy is relative to bcc Rb, hcp Os and F₂ molecules.", "Our list of phases has no other structure of this formula, so none was compared.", "The gap of a halide in r²SCAN is typically 25 to 35% too narrow, by our tests.", "With spin–orbit coupling a gap in r²SCAN is usually too narrow, so it needn't be nearer the real one than the gap without."], "structure": {"cell": {"a": 6.006, "b": 11.999, "c": 5.142}, "sites": [["Rb", "4d", 0, 0.3247, 0], ["Os", "2a", 0, 0, 0.1041], ["F", "4c", 0.2727, 0, 0.2979], ["F", "4d", 0, 0.1372, 0.3111], ["F", "8e", 0.1942, 0.0988, 0.9093]], "relaxed_in": "r²SCAN", "before_relaxation": {"source": "a guess, made by putting other elements into another crystal's structure, and relaxing or resizing it with learned potentials", "space_group": "Imm2", "cell": {"a": 5.987, "b": 11.844, "c": 5.312}, "sites": [["Rb", "4d", 0, 0.3281, 0], ["Os", "2a", 0, 0, 0.0754], ["F", "4c", 0.2755, 0, 0.2613], ["F", "4d", 0, 0.1361, 0.2874], ["F", "8e", 0.1924, 0.1003, 0.8817]]}}, "values": {"formation_energy_eV_per_atom": -2.349, "energy_above_hull_meV_per_atom": 2, "cohesive_energy_eV_per_atom": 3.86, "band_gap_eV": 1.62, "gap_is_direct": false, "least_direct_gap_eV": 1.69, "density_g_per_cm3": 4.6, "volume_Å3_per_atom": 16.84, "magnetic_order": "none", "formation_energy_with_spin_orbit_eV_per_atom": -2.353, "band_gap_with_spin_orbit_eV": 1.33, "least_direct_gap_with_spin_orbit_eV": 1.35, "dimensions_of_bonding": 3, "is_polar": true, "nearest_neighbours_Å": {"Os–F": 1.92, "Rb–F": 2.71}, "neighbours": {"Rb": "9 F at 2.71 to 3.19 Å [2 more F at 3.67 Å]", "Os": "8 F (2 at 1.92, 4 at 1.94 and 2 at 1.96 Å) [OsF₈ square antiprism]", "F1": "1 Os at 1.92 Å and 2 Rb at 2.71 Å", "F2": "1 Os at 1.96 Å and 3 Rb (1 at 2.76 and 2 at 3.19 Å)", "F3": "1 Os at 1.94 Å and 2 Rb at 2.94 and 2.99 Å"}, "shortest_distances_of_other_pairs_Å": {"Rb–Os": 3.93}, "lowest_mixture_of_other_formulas": [{"formula": "RbOsF8", "space_group": "P4/nmm", "share_of_atoms": 0.455, "formation_energy_eV_per_atom": -2.092, "structure_is_by_analogy": true}, {"formula": "RbOsF6", "space_group": "R-3", "share_of_atoms": 0.364, "formation_energy_eV_per_atom": -2.415, "structure_is_by_analogy": true}, {"formula": "RbF", "space_group": "Fm-3m", "share_of_atoms": 0.182, "formation_energy_eV_per_atom": -2.87, "structure_is_from": "the Materials Project"}], "energy_above_that_mixture_meV_per_atom": 2}, "notes_on_the_results": {"notes": ["No moments survive from a start with parallel spins.", "The band gap is indirect, from the zone-boundary point k = (0.5, 0.5, 0.5) to the zone-boundary point k = (0, 0.5, 0.5). The least direct gap lies at the zone-boundary point k = (0, 0.5, 0.5). Here k is in the reciprocal axes of the conventional cell."]}, "run_times": {"relaxation_and_ground_state": ["The learned potential PET-MAD, first guess at the structure, which DFT may not use (11 atoms): 12 s on 4 vCPUs (Intel Xeon).", "r²SCAN single point, 3 runs (11 atoms): from 7 s (32 k-points) to 33 s (48 k-points, spin-polarised) on 4 vCPUs (Intel Xeon), summing to 69 s.", "r²SCAN relaxation (11 atoms, 48 k-points, 7 steps): 40 s on 4 vCPUs (Intel Xeon).", "r²SCAN single point with band energies, 2 runs (11 atoms, 48 k-points): 18 s (bands at 34 k-points) and 19 s (bands at 82 k-points) on 4 vCPUs (Intel Xeon).", "r²SCAN+SOC single point with band energies, 2 runs (11 atoms, 32 k-points): 12 s (with a search for the band edges over many further k-points) and 13 s (bands at 11 k-points) on 16 vCPUs (Intel Xeon).", "Together these used 17 vCPU-minutes."]}}